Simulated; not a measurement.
{"step": "CH3NC(CH3)NCH2* + O* → CH3NC(CH3)NCH* + OH*", "face": "Ru(10-11)", "about": "Part of a network of reactions for the thermal atomic layer deposition of Ru on itself. The slab was cut from the crystal at rev-vdW-DF2's lattice (a = 2.711, c = 4.276 Å), and is 6.5 Å thick, with its lowest 50% of atoms held. In rev-vdW-DF2 its surface energy is 10% above that of the lowest face that was tried, (0001). In rev-vdW-DF2's tests of this slab with Cl, CO and an adatom, a finer k-mesh than the energies' moved an energy of adsorption by up to 0.02 eV (1.0%), a wider cell (where the site was the same) by 0.008 eV (0.4%), and more held layers by 0.09 eV (4.8%), where the percentages are of those energies' mean size.", "method": "Plane-wave PAW DFT in our DFT code. rev-vdW-DF2 made the structures and vibrations, from starts that learned potentials proposed, and r²SCAN+rVV10, optB88-vdW and RPBE are single points on those structures. optB88-vdW is close kin to rev-vdW-DF2, so their agreement shows little, and RPBE has no dispersion, so it binds large fragments too weakly. A star marks what is adsorbed. Each fragment is alone in its cell on a clean face, where a film that grows is crowded and rough. Energies are electronic, with no zero-point energy unless they say so. The slab is Ru56, with its lowest 28 atoms held, in a cell of 0.93 nm² by 25 Å, with a dipole correction. Its k-mesh is 2×2 shifted for structures and 3×3 for energies, which are extrapolated from a Gaussian smearing of 0.2 eV. Each energy had a search for lower electronic states. rev-vdW-DF2's also tested for a magnet, and the other methods have spin only where it found one. Wavenumbers are with the slab held still, so by the reduced mass the stretch of a bond to one of its atoms is too low, by up to about half where that atom is much the lighter. Reactants and products are each at their lowest found, and apart, from runs that aren't among those timed here. Atoms count as bonded within 1.22 times the sum of their covalent radii plus 0.1 Å, and hollows of different stacking aren't told apart.", "search": "The learned potential PET-MAD began 18 scans and 40 guesses with the bonds half made, and refined the lowest, which it also tried at 24 other places. Another learned potential climbed from 32 copies of the lowest tops. DFT tried 2 of the lowest paths, and a lower one may exist. Moves between sites and conformers are taken to be faster than the step. One calculator jumped between all these structures, which is the likely cause of any warning on its trajectory's energy.", "known_errors": ["Against 15 barriers of small molecules on Ru, Rh, Ir and NiAl, derived from measurements (three are those of functionals that match molecular beams, one of them RPBE), the mean absolute error was 0.41 eV (46% of the mean size) in rev-vdW-DF2, 0.50 (55%) in r²SCAN+rVV10, 0.35 (39%) in optB88-vdW and 0.16 (18%) in RPBE. On average rev-vdW-DF2 put the 7 from the gas 0.56 eV (77%) too low, the 5 splittings on the surface 0.29 eV (31%) too low and the 3 recombinations 0.28 eV (22%) too high. In rev-vdW-DF2, 29 differences between them of over 0.2 eV (0.87 on average) were 58% off, and 86% had the right sign. So rev-vdW-DF2 missed our pass mark (0.2 eV and 25%, with differences under 50% off and 85% right in sign). RPBE met it. Trends between faces are barely tested. No measured case had a halogen, a precursor or a large ligand, or was on Mo or a silicide.", "A random 162 steps were searched again on PET-MAD alone, about three times as hard and from another seed. In rev-vdW-DF2 its top was over 0.1 eV lower (about 14% of a typical barrier) in 24, and that much higher in 11. Only 10 of the lower ones were converged saddles that lead to the products, and those were at most 0.5 eV lower.", "As a test of the program alone, VASP made r²SCAN+rVV10 single points on the same structures for 1099 steps of smaller fragments without spin. Its barriers differed from our DFT code's by a mean 0.004 eV (0.6% of their mean size), and by at most 0.03."], "outcome": "The top is a saddle that was converged on DFT's forces, with a negative curvature along its mode. DFT relaxations from its two sides gave the structures before and after it. Those could stop at 0.05 eV/Å, so either may be a shelf and no true minimum.", "top_above_the_reactants_eV": {"rev-vdW-DF2": 1.32, "r²SCAN+rVV10": 1.38, "optB88-vdW": 1.33, "RPBE": 1.31, "range": "0.07 eV, 5% of their mean size (0.06 eV without RPBE)"}, "reaction_energy_eV": {"rev-vdW-DF2": 0.03, "r²SCAN+rVV10": -0.01, "optB88-vdW": 0.03, "RPBE": 0.06, "range": "0.07 eV, of values near zero (0.04 eV without RPBE)", "signs": "too near zero to tell"}, "rates": {"about": "By transition-state theory, at kT/h over the highest in free energy of the top and the two sides, with no tunnelling, diffusion or count of equivalent paths. Where two fragments meet, a constant is per site, and is to be multiplied by both coverages. The adsorbate's atoms vibrate harmonically on a rigid slab, with imaginary modes and those under 50 cm⁻¹ raised to that, which understates the entropy of what is loosely bound.", "°C": [200, 300, 400], "forward": {"rev-vdW-DF2_zero_point_change_to_the_top_eV": -0.12, "rev-vdW-DF2_prefactor_over_the_top_at_300_°C_per_s": "1.5e+13", "log10_rate_constant_per_s": {"rev-vdW-DF2": [0.3, 2.6, 4.2], "r²SCAN+rVV10": [-0.4, 2.1, 3.8], "optB88-vdW": [0.2, 2.5, 4.1], "RPBE": [0.5, 2.7, 4.3], "range": [0.9, 0.6, 0.5], "range_without_RPBE": [0.7, 0.5, 0.4]}}, "backward": {"rev-vdW-DF2_zero_point_change_to_the_top_eV": -0.14, "rev-vdW-DF2_prefactor_over_the_top_at_300_°C_per_s": "1.6e+13", "log10_rate_constant_per_s": {"rev-vdW-DF2": [0.8, 3.0, 4.5], "r²SCAN+rVV10": [-0.2, 2.1, 3.8], "optB88-vdW": [0.8, 3.0, 4.5], "RPBE": [1.3, 3.4, 4.9], "range": [1.5, 1.3, 1.1], "range_without_RPBE": [1.0, 0.9, 0.7]}}}, "in_rev-vdW-DF2": {"apart": {"CH3NC(CH3)NCH2*": "C to 2 Ru; N to 2 Ru; N to 1 Ru", "O*": "O to 3 Ru", "CH3NC(CH3)NCH*": "C to 2 Ru; N to 2 Ru; N to 1 Ru", "OH*": "O to 3 Ru"}, "along_the_path": {"before": {"eV_against_the_top_on_the_structures_mesh": -1.14, "parting_C1–H2_Å": 1.1, "forming_H2–O15_Å": 2.91, "bonded": "C to 1 Ru; N to 2 Ru; N to 1 Ru; O to 3 Ru"}, "top": {"eV_against_the_top_on_the_structures_mesh": 0.0, "parting_C1–H2_Å": 1.39, "forming_H2–O15_Å": 1.29, "bonded": "C to 2 Ru; N to 2 Ru; N to 1 Ru; O to 2 Ru"}, "after": {"eV_against_the_top_on_the_structures_mesh": -0.69, "parting_C1–H2_Å": 2.4, "forming_H2–O15_Å": 0.98, "bonded": "C to 2 Ru; N to 2 Ru; N to 1 Ru; O to 2 Ru"}}, "at_the_top": {"bonds_to_the_slab_Å": {"C1–Ru(s)": [2.1, 2.48], "N4–Ru(s)": [2.12, 2.12], "N10–Ru(s)": [2.09], "O15–Ru(s)": [2.0, 2.0]}, "own_bonds_Å": {"C1–H2": 1.39, "C1–N4": 1.41, "N4–C5": 1.39, "C5–C6": 1.5, "C5–N10": 1.31, "N10–C11": 1.46}, "bader_charge_e": -1.22, "bader_charges_e": {"C1": 0.0, "N4": -1.13, "C5": 0.99, "C6": 0.02, "N10": -1.1, "C11": 0.33, "O15": -0.92}, "work_function_eV": {"clean": 5.2, "with_it": 3.79}, "d_band_centre_of_the_bonded_atoms_when_clean_eV": -1.38, "largest_move_of_a_slab_atom_Å": 0.14, "wavenumbers_cm-1": "1565i 44 68 83 114 125 171 217 242 290 326 341 344 424 467 519 534 558 641 669 812 941 1000 1032 1071 1080 1119 1159 1182 1268 1305 1351 1380 1408 1422 1436 1444 1527 2908 2935 2951 2973 3004 3018 3052", "structure_Å": "C1 0.00 0.00 1.63; H2 -1.38 0.17 1.57; H3 0.33 -0.57 2.51; N4 0.47 1.33 1.52; C5 0.90 2.16 2.53; C6 0.55 1.82 3.94; H7 -0.43 1.33 3.98; H8 0.52 2.72 4.58; H9 1.29 1.13 4.37; N10 1.58 3.21 2.14; C11 2.04 4.20 3.12; H12 2.62 3.72 3.92; H13 2.68 4.92 2.60; H14 1.19 4.75 3.56; O15 -2.60 0.57 1.43; Ru(s) -0.42 -0.75 -0.29; Ru(s) 1.82 0.60 0.06; Ru(s) -0.36 2.01 -0.31; Ru(s) 1.87 3.41 0.08; Ru(s) -3.05 2.00 0.10; Ru(s) -3.09 -0.81 0.06"}}, "run_times": ["a search for a fragment's poses with the learned potential PET-MAD (70 atoms): 662 s on 16 vCPUs (Intel Xeon).", "a search for a step's saddles with the learned potential PET-MAD (71 atoms): 1,563 s on 16 vCPUs (Intel Xeon).", "rev-vdW-DF2 search for a saddle and its ends in our DFT code, with the learned potential PET-MAD choosing the steps (71 atoms): 794 s on 16 vCPUs (AMD EPYC).", "rev-vdW-DF2 relaxation of a slab in our DFT code (56 atoms): 27 s on 16 vCPUs (AMD EPYC).", "rev-vdW-DF2 single point on a slab in our DFT code, with a search for lower electronic states, 3 runs (56 to 71 atoms): 19 to 386 s each on 16 vCPUs (AMD EPYC).", "r²SCAN+rVV10 single point on a slab in our DFT code, with a search for lower electronic states, 2 runs (56 to 71 atoms): 107 to 142 s each on 16 vCPUs (AMD EPYC).", "optB88-vdW single point on a slab in our DFT code, with a search for lower electronic states, 2 runs (56 to 71 atoms): 51 to 68 s each on 16 vCPUs (AMD EPYC, Intel Xeon).", "RPBE single point on a slab in our DFT code, with a search for lower electronic states, 2 runs (56 to 71 atoms): 29 to 37 s each on 16 vCPUs (AMD EPYC).", "searches for saddles and their ends with a learned potential, and not DFT (71 atoms): 16 s on one shared H100.", "rev-vdW-DF2 force constants of an adsorbate by finite differences in our DFT code, 3 runs (71 atoms): 400 to 961 s each on 16 vCPUs (AMD EPYC, Intel Xeon)."]}